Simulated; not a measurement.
{"formula": "Ag6Zn6Sn", "space_group": "Immm", "property": "plasma frequency and Fermi velocity", "method": {"name": "r²SCAN", "program": "The DFT code and BoltzTraP2 26.3.1", "known_error": "In our tests on 28 metals, its plasma frequencies missed the measured ones by 13% in the median and were mostly too high, most of all in the magnets Fe and FeSn, at 1.7 and 2.6 times the measured."}, "notes": ["BoltzTraP2 interpolated the bands from 8092 irreducible k-points. The sums over the Fermi surface are at 300 K, without spin–orbit coupling. The plasma frequency is Drude's, unscreened. All electrons are taken to have one mean free path λ, which isn't calculated. Correlations that make electrons heavier are left out.", "The remaining notes are on the crystal's structure and ground state.", "r²SCAN puts grey tin, the reference for Sn, about 0.1 eV per atom too far below white tin, the metal (against the real difference in Mehl et al., arXiv:2010.07168). So a metal's formation energy can be about 0.1 eV too high for each Sn atom, as our fit to measured intermetallics also finds, with a wide scatter. That changes its energy above the hull only where elemental Sn is a competing phase."], "values": {"plasma_frequency_eV": 4.81, "rms_fermi_velocity_1e5_m_per_s": 7.6, "resistivity_times_mean_free_path_1e-16_ohm_m2": 17.0, "lowest_plasma_frequency_eV": 4.49, "highest_plasma_frequency_eV": 5.01, "resistivity_times_mean_free_path_along_best_axis_1e-16_ohm_m2": 15.6, "resistivity_times_mean_free_path_along_worst_axis_1e-16_ohm_m2": 18.8}, "structure": {"cell": {"a": 5.133, "b": 8.882, "c": 9.461}, "sites": [["Ag", "4g", 0, 0.3423, 0], ["Ag", "4h", 0, 0.3165, 0.5], ["Ag", "4i", 0, 0, 0.3538], ["Zn", "4j", 0.5, 0, 0.2451], ["Zn", "8k", 0.25, 0.25, 0.25], ["Sn", "2a", 0, 0, 0]], "relaxed_in": "r²SCAN", "starting_structure": "a calculated one from the Alexandria database"}, "ground_state": {"method": "r²SCAN", "program": "dft", "energy_above_hull_meV_per_atom": 43, "magnetic_order": "none"}, "notes_on_the_results": {"notes": ["The plasma frequency is 5.01 eV along c, 4.91 along b and 4.49 along a, with a root mean square of 4.81. On their own k-mesh, these sums have 0.25 states per eV and atom at the Fermi level.", "The resistivity times λ is 15.6 × 10⁻¹⁶ Ω m² along c, 16.9 along b and 18.8 along a, with a harmonic mean of 17.0."]}, "run_times": {"this_property": ["r²SCAN single point with band energies, 23 runs (13 atoms, 256 k-points): from 12 s (bands at 71 k-points) to 1.8 min (bands at 899 k-points) on 16 vCPUs, summing to 16 min.", "BoltzTraP2, band interpolation and Boltzmann transport, 5 runs (13 atoms, 8 bands): from 8 s (71 irreducible k-points) to 65 s (2,902 irreducible k-points) on 4 vCPUs (AMD EPYC), summing to 1.9 min.", "BoltzTraP2, band interpolation and Boltzmann transport (13 atoms, 8 bands, 8,092 irreducible k-points): 3.5 min on 32 vCPUs (Intel Xeon).", "Together these used 6.2 vCPU-hours."]}}